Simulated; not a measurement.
{"formula": "VPt6In", "space_group": "P4/mmm", "property": "magnetocrystalline anisotropy and orbital moments", "method": {"name": "r²SCAN with spin–orbit coupling, in the projected form, by second variation, summed by tetrahedra", "program": "dft", "known_error": "On 20 ferromagnetic metals in our tests, given their measured structures and orders, it had the measured easy direction for 16 and the anisotropy constant within a factor of two for 10, but another order can reverse its sign. r²SCAN has no unique form for spins that can tilt. On 60 random magnets with small cells, in the DFT code but with smearing, older PAW data and coarser k-meshes, the spin–orbit part in its multicollinear form, which we trust less, differed from the projected form's by a median of 21%, and had the other sign for 6. In the projected form, second variation came within 10% of self-consistent runs for 56 of the 58 of those that had both."}, "notes": ["With so heavy an element, second variation can be a third off a self-consistent result.", "The anisotropy is for 0 K, and includes the dipolar energy. We haven't tested the orbital moments against measurements.", "An element's sites are numbered as they come in the structure.", "The remaining notes are on the crystal's structure and ground state.", "r²SCAN can give a metal moments that are too large, or that the real one lacks, and can choose the wrong order."], "caution": "The crystal's structure or ground state is in some doubt; see the notes after the results.", "structure": {"cell": {"a": 3.947, "c": 7.94}, "sites": [["V", "1a", 0, 0, 0], ["Pt", "1c", 0.5, 0.5, 0], ["Pt", "1d", 0.5, 0.5, 0.5], ["Pt", "4i", 0, 0.5, 0.2372], ["In", "1b", 0, 0, 0.5]], "relaxed_in": "r²SCAN", "starting_structure": "a calculated one from the Alexandria database"}, "values": {"anisotropy_constant_MJ_per_m3": 3.01, "anisotropy_energy_meV_per_magnetic_atom": 2.3, "easy_axis": "c", "direction_is_clear_of_the_k_point_error": true, "orbital_moments_μB": {"spins along c": {"V": 0.069, "Pt1": 0.06, "Pt3": 0.021}, "spins along a": {"V": 0.051, "Pt1": 0.041, "Pt3": 0.014}}}, "ground_state": {"method": "r²SCAN", "program": "dft", "energy_above_hull_meV_per_atom": 0, "magnetic_order": "antiferromagnetic", "kind_of_order_is_decided_in_this_method": false}, "notes_on_the_results": {"notes": ["In the calculated order, spins are parallel out to 7.89 Å, and opposed in all of the V–V pairs at 7.94 Å and in none at 8.83 Å. The real crystal's pattern can be another.", "Spin–orbit coupling is added to the collinear state by second variation. In r²SCAN the spin moments within atomic spheres are V ±1.39, Pt1 ±0.06 μB.", "The easy axis is c. Spins at right angles to it, along a, cost 2.33 meV per magnetic atom more, so K = 3.01 MJ/m³, to within about 0.18 from the k-points and how they are summed.", "In meV per magnetic atom, the energy along a less that along c is made of +2.06 from spin–orbit coupling in second variation with smearing, +0.28 from removing the smearing and −0.01 from the dipolar fields between the atoms (without a sample's shape). Half the change in each element's spin–orbit energy is V −0.15, Pt +2.19, In +0.01. That splits what two elements cause together equally between them, and would add up to the first part if second order were exact.", "Orbital moments are means over a site's atoms, projected on orthogonalised (Löwdin) atomic orbitals, in second variation, and positive where parallel to the atom's spin.", "The dipolar part is summed over the spin density of the run without spin–orbit coupling. It leaves out each atom's field on itself, taking an atom to be all the points that lie nearest to it.", "In its projected form, r²SCAN sees the spin density only along the direction that is being tested, so a tilt of the spins away from that direction has no exchange field.", "The finest k-mesh has 5,400 points. The directions' energies are summed on it by tetrahedra, which have no smearing but converge more slowly with the k-mesh. The density, the spin and orbital moments and the elements' shares have a Gaussian smearing of 0.1 eV. The PAW data and the cutoff, of 627 eV, are the defaults of the DFT code.", "The remaining notes are on the crystal's structure and ground state.", "The magnetic order is undecided, since the lowest states are too close to rank with confidence."]}, "run_times": {"this_property": ["r²SCAN single point (16 atoms, 200 k-points, spin-polarised): 36 s on 8 vCPUs (Intel Xeon).", "NumPy and SciPy, dipolar sum over the spin density: 9 s on 8 vCPUs (Intel Xeon).", "r²SCAN single point with force-theorem magnetic anisotropy, continued from the converged state, 2 runs (16 atoms, 200 k-points, spin-polarised): 5.0 min (1,600-point k-mesh for the non-self-consistent bands) and 11 min (5,400-point k-mesh for the non-self-consistent bands) on 8 vCPUs (Intel Xeon).", "Together these used 2.3 vCPU-hours."]}}